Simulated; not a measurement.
{"formula": "Cs3SbS4", "space_group": "Pnma", "property": "lattice thermal conductivity", "of": {"temperature_K": 600}, "method": {"name": "the phonons' Boltzmann equation with three-phonon, four-phonon and isotope scattering, and wave-like tunnelling between branches, on forces from r²SCAN+rVV10", "program": "The DFT code, phono3py 4.13 and FourPhonon 1.3, with our own scripts for the force constants", "known_error": "In our tests near 300 K, some in PBEsol, crystals that were too anharmonic for this method or had imaginary modes came out at 0.3 to 4 times the measured value."}, "notes": ["An element's sites are numbered in the order in which the structure lists them.", "Wavevectors q are in the reciprocal axes of the conventional cell.", "The values leave out spin–orbit coupling.", "The remaining notes are on the crystal's structure and ground state.", "The gap in r²SCAN+rVV10 is typically 20 to 30% too narrow, by our tests."], "caution": "Some of these results are doubtful; see the notes after them.", "structure": {"cell": {"a": 9.886, "b": 11.59, "c": 9.983}, "sites": [["Cs", "4c", 0.1503, 0.25, 0.0889], ["Cs", "8d", 0.0461, 0.5403, 0.2973], ["Sb", "4c", 0.2253, 0.25, 0.5208], ["S", "4c", 0.0081, 0.25, 0.4247], ["S", "4c", 0.2026, 0.25, 0.7541], ["S", "8d", 0.1606, 0.5823, 0.9572]], "relaxed_in": "r²SCAN+rVV10", "starting_structure": "a measured one from the Crystallography Open Database"}, "values": {"conductivity_W_per_m_K": null}, "ground_state": {"method": "r²SCAN+rVV10", "program": "dft", "energy_above_hull_meV_per_atom": 0, "magnetic_order": "none"}, "notes_on_the_results": {"notes": ["The conductivity isn't settled, since in displacements as large as thermal motion's at 600 K the cubic forces are 32.6% of the harmonic ones, and we trust force constants of the lattice at rest only up to 30%. The fitted force constants give no imaginary phonon.", "Its phonons' widths are on average 16.1% of their frequencies, counting none as over 100%, where we trust this perturbation theory only up to 8%. Without four-phonon scattering, whose calculated rates are unsure once they are so high, the mean width would be 9.8%. The solution itself came to 0.22 W/(m K), as a mean over directions. That and the figures below may be far off, and count as no values. In our tests, crystals that were too anharmonic mostly came out at 0.4 to 0.9 times their measured conductivities, but CuI at 4 times. The force constants were fitted to the forces in 46 randomly displaced supercells, with Born charges found by perturbation theory with r²SCAN.", "By direction, the solution came to 0.22 W/(m K) along a, 0.25 along b and 0.20 along c.", "The heat capacity is 1.14 MJ/(m³ K). In displacements as large as classical thermal motion's, the cubic forces are 33% of the harmonic ones. The strongest bonds set that figure, which says little of a loosely held atom. Over all the modes, most of which carry little heat, the phonons' widths are on average 16.1% of their frequencies, and would be 9.8% without four-phonon scattering. Four-phonon collisions make 32% of the scattering of those that carry the heat.", "Half of the heat is carried by phonons below 21 cm⁻¹, and nine tenths below 64, in a spectrum that reaches 399 and whose widest gap runs from 195 to 364. Half is carried by free paths of over 2.2 nm, in modes that hold 0.80% of the heat capacity. Half is carried by phonons that are faster than 1.2 km/s, and half by those that live longer than 1.7 ps. These medians follow whichever modes still carry the heat, so more scattering can raise them.", "By frequency, in steps of 10 cm⁻¹ from zero, the shares of the heat are 16, 32, 15, 13, 8, 4, 4, 1 and 2%, with 5% above 90. By branch, counted from the lowest at each wavevector, the first 6 carry 16, 26, 13, 4, 2 and 2%, and the other 90 together 37%.", "These are the 8 modes with the largest shares of the heat on this mesh of 125 wavevectors, each with its number of equivalent wavevectors, its frequency, speed and lifetime, and their joint share: branch 2 at q = (0, 0, 1/5), ×2, 9 cm⁻¹, 1.3 km/s, 23 ps, 6.5%; branch 3 at q = (0, 1/5, 0), ×2, 15 cm⁻¹, 2.4 km/s, 5.8 ps, 4.7%; branch 2 at q = (1/5, 1/5, 0), ×4, 12 cm⁻¹, 1.4 km/s, 8.5 ps, 4.3%; branch 1 at q = (1/5, 0, 0), ×2, 9 cm⁻¹, 1.4 km/s, 11 ps, 3.5%; branch 2 at q = (1/5, 0, 1/5), ×4, 14 cm⁻¹, 1.4 km/s, 5.7 ps, 3.4%; branch 1 at q = (0, 1/5, 0), ×2, 8 cm⁻¹, 1.4 km/s, 9.4 ps, 2.4%; branch 2 at q = (0, 1/5, 1/5), ×4, 12 cm⁻¹, 1.3 km/s, 4.8 ps, 2.3%; branch 2 at q = (1/5, 1/5, 1/5), ×8, 16 cm⁻¹, 1.2 km/s, 3.2 ps, 2.2%. The modes nearest Γ also stand for the longer waves that the mesh misses, so their shares, and those of the lowest frequencies, depend on the mesh. The four-phonon rates are sampled at random, so the lifetime and share of a mode that is scattered mostly that way can be far off.", "It would be 25% higher without four-phonon scattering, the same with one isotope of each element, and the same by relaxation times. Tunnelling between modes gives 70% of it, or 0.16 W/(m K), which is left out of the shares of the heat above. Our own correction for the longest sound waves, which phono3py's mesh samples poorly, gives 5% of the conductivity. In grains of 100 nm, whose walls scatter every phonon, it is 0.22 W/(m K), or 100% as much. That includes 0.16 W/(m K) of tunnelling, which was calculated again with the walls' scattering added to the modes' widths. Of the heat in those grains, tunnelling aside, half is carried below 22 cm⁻¹ and nine tenths below 65, and the lowest three branches carry 53%. With tunnelling, the conductivity within such a grain is 0.21 W/(m K) along a, 0.25 along b and 0.20 along c. Tunnelling isn't calculated again for the mean values without four-phonon scattering and with one isotope of each element, but is held at 0.16 W/(m K).", "By the fitted force constants, the lowest optical mode at Γ is 20 cm⁻¹, moving the atoms mostly along b, with 82% of its kinetic energy on Cs (63% on Cs1 and 18% on Cs2) and 11% on S; and the lowest mode of the waves that double the cell, at q = (0, 0, 1/2), is 18 cm⁻¹, moving the atoms mostly along b, with 75% of its kinetic energy on Cs (46% on Cs1 and 30% on Cs2), 14% on S and 11% on Sb. Under 40 cm⁻¹ the fit can be off by tens of cm⁻¹, and can hide a weak instability. A mode can be low because its atoms are heavy, so these shares needn't show which atom is held most loosely.", "At 600 K its phonons are strongly damped. Heat then also shifts their frequencies, which is left out, and can change the value by a third or more.", "A separate calculation of its harmonic spectrum, by frozen waves, found no imaginary mode at its own wavevectors.", "The remaining notes are on the crystal's structure and ground state.", "Learned potentials relaxed some other structures of this formula and put them higher, and DFT didn't calculate them, so one may still be lower."]}, "run_times": {"this_property": ["Drawing of randomly displaced supercells: 2 s on 4 vCPUs (AMD EPYC).", "r²SCAN+rVV10 single point, 50 runs: from 24 s (128 atoms, 2 k-points) to 73 s (160 atoms, 4 k-points) on 16 vCPUs (AMD EPYC), summing to 33 min.", "r²SCAN DFPT permittivity and Born charges with their ground state (32 atoms, 3×3×3 k-mesh, further k-points of its own for the field's response): 44 s on 16 vCPUs (AMD EPYC).", "phono3py and FourPhonon, phonon Boltzmann transport with three-phonon scattering and randomly sampled four-phonon processes, after a fit of force constants to given forces (32 atoms, 125 three-phonon q-points): 4.2 min on 16 vCPUs (AMD EPYC).", "Together these used 10 vCPU-hours."]}}